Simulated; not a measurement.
{"formula": "C18H20Li2O12", "space_group": "P-1", "property": "refractive index and optical absorption", "method": {"name": "r²SCAN+rVV10 by independent particles, moved to HSE06's gap, without excitons, local fields, phonons or spin–orbit coupling", "program": "dft", "known_error": "In our tests on three crystals of molecules or rare-gas atoms the refractive index was 6 to 9% too high, partly because their relaxed cells are denser than the measured ones."}, "notes": ["Local fields, which are strong in a molecule or a molecular ion, would lower the index most along its bonds, and can halve the birefringence, though they hardly changed a carbonate's.", "The onsets rest on HSE06's gap, which is too narrow in such crystals, and leave out excitons, which lower a real edge and so take back much of that error, or reverse it. In our two tests, that gap lay 0.3 and 0.4 eV above the measured edge of absorption.", "Coordinates of k are in the reciprocal axes of the conventional cell."], "caution": "Some of these results are doubtful; see the notes after them.", "values": {"refractive_index_at_long_wavelengths": 1.8, "electronic_permittivity": 3.23, "refractive_index_at_589_nm": 1.89, "refractive_index_at_589_nm_by_polarisation": {"at 31° from b": 1.5, "at 13° from c": 2.01, "at 33° from a": 2.1}, "birefringence_at_long_wavelengths": 0.467, "birefringence_at_589_nm": 0.599, "abbe_number": null, "onset_of_direct_absorption_at_1_per_μm_eV": 2.63, "onset_above_band_gap_eV": 0.25, "onset_of_direct_absorption_at_10_per_μm_eV": 3.7, "direct_absorption_at_589_nm_per_μm": 0, "efficiency_of_an_ideal_solar_cell_0.5_μm_thick_by_direct_absorption_percent": 7.3}, "structure": {"cell": {"a": 7.457, "b": 7.758, "c": 9.139, "alpha": 62.14, "beta": 81.78, "gamma": 81.18}, "sites": [["Li", "2i", 0.1189, 0.2598, 0.1916], ["H", "2i", 0.0613, 0.2001, 0.9414], ["H", "2i", 0.1016, 0.0021, 0.0955], ["H", "2i", 0.2218, 0.5792, 0.1013], ["H", "2i", 0.2257, 0.5488, 0.9438], ["H", "2i", 0.3412, 0.8701, 0.947], ["H", "2i", 0.369, 0.8853, 0.6646], ["H", "2i", 0.4358, 0.0956, 0.8618], ["H", "2i", 0.4633, 0.1113, 0.5784], ["H", "2i", 0.4309, 0.1141, 0.1379], ["H", "2i", 0.5013, 0.4693, 0.7878], ["C", "2i", 0.0634, 0.7228, 0.4754], ["C", "2i", 0.1162, 0.1761, 0.5288], ["C", "2i", 0.1691, 0.6482, 0.6153], ["C", "2i", 0.168, 0.6827, 0.3492], ["C", "2i", 0.3497, 0.5625, 0.5727], ["C", "2i", 0.3484, 0.5807, 0.4135], ["C", "2i", 0.3746, 0.0152, 0.6804], ["C", "2i", 0.4334, 0.9643, 0.8474], ["C", "2i", 0.5009, 0.4817, 0.6644], ["O", "2i", 0.1057, 0.1422, 0.0508], ["O", "2i", 0.1256, 0.651, 0.7507], ["O", "2i", 0.1295, 0.7243, 0.2071], ["O", "2i", 0.1927, 0.1172, 0.6701], ["O", "2i", 0.1951, 0.1447, 0.4139], ["O", "2i", 0.2523, 0.4819, 0.0601]], "relaxed_in": "r²SCAN+rVV10", "starting_structure": "a measured one from the Crystallography Open Database"}, "ground_state": {"method": "r²SCAN+rVV10", "program": "dft", "energy_above_hull_meV_per_atom": 157, "magnetic_order": "none"}, "notes_on_the_results": {"notes": ["Every transition is moved up by 0.71 eV, which makes the least direct gap 2.41 eV, as in HSE06. The band gap in HSE06 is 2.38 eV, and without phonons nothing is absorbed between the two.", "The transition across r²SCAN+rVV10's least direct gap, at the zone-boundary point k = (0.5, 0.5, 0.5), is weak: its Kane energy 2|p|²/m is 0.04 eV, as a mean over polarisations. The first transition at that point whose mean Kane energy is 1 eV or more lies 1.40 eV higher.", "Some polarisation reaches 1 per μm at 2.41 eV, but from 3.01 to 3.64 eV none does, and only at 4.01 eV do they all. The first polarisation lies at 33° from c and the last at 36° from b, 81° apart. In between, the strongest absorption falls back to 0.14 per μm, at 3.60 eV.", "Up to 9 eV, the mean ε₂, smoothed by 0.1 eV, has 6 peaks, of which the lowest in energy and the most prominent are 0.17 at 2.7 eV, 5.7 at 3.9 eV, 3.6 at 4.4 eV and 1.6 at 7.2 eV.", "The mean index rises by 0.0897 from 656 to 486 nm, for an Abbe number of 9.9, which doesn't count, since the crystal absorbs at or near those wavelengths.", "Sunlight (AM1.5G) offers 7.8 mA/cm² above the band gap of 2.38 eV, of which a film 500 nm thick on a mirror, with no reflection at its front, absorbs 3.9. With only the radiative loss of a perfect absorber with that gap, a film's efficiency would be 7.3%.", "A weaker band lies below the main absorption, and the onset at 1 per μm may be either's.", "The remaining notes are on the crystal's structure and ground state.", "Its volume ends 8% smaller than in the measured structure from which it began. The calculation leaves out thermal and zero-point expansion.", "In our tests on crystals of molecules, so narrow a gap in r²SCAN+rVV10 was typically 25 to 40% narrower than HSE06's, which may itself be too narrow."]}, "run_times": {"this_property": ["HSE06 single point with band energies (52 atoms, 3×3×3 k-mesh, bands at 7 k-points): 40 s on 32 vCPUs (Intel Xeon).", "r²SCAN+rVV10 single point with independent-particle optics (52 atoms, 36 k-points, 18-point k-mesh for the optics, 203 bands, k·p interpolation between the k-points): 29 s on 16 vCPUs (Intel Xeon).", "r²SCAN+rVV10 single point with independent-particle optics (52 atoms, 36 k-points, 1 k-point for the optics, 66 empty bands): 18 s on 16 vCPUs (AMD EPYC).", "Together these used 34 vCPU-minutes."]}}